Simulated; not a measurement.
{"formula": "SrRu2Ga2C", "space_group": "P4/mmm", "property": "orbital make-up of the electronic states", "method": {"name": "r²SCAN, with Löwdin's projections of the states", "program": "our DFT code", "known_error": "In our tests on 61 crystals, our DFT code and VASP agreed within 0.05 eV on a centre and 1 point on a share nine times in ten, but another choice of orbitals often changes a share by 10 to 60% of itself, and typically moves a centre by 0.1 eV, or by 0.3 for an early metal's d and 0.7 for a metal's p."}, "notes": ["Our DFT code projects the states on free atoms' orbitals, made orthogonal by Löwdin's method, and our own script averages over energy, so counts and shares are approximate.", "A shell's centre is the mean energy of the middle 80% of its filled states, over all its element's atoms, and its marks are the means around their 10% and 90% points. Its count includes its share of the bonds, so a formally empty shell has one too.", "Energies are from the Fermi level, and states are counted down to −12 eV, or −17 for Ga 4s, Ga 4p and C 2p. A shell may have gaps between its marks, so its centre is a mean and needn't be a level. Weight in a distant band can pull a mark far out, and the centre too.", "Densities of states are of both spins, and are converged to about 5%, except beside narrow peaks and in dips. Those at the Fermi level are averaged over about 0.1 eV, so beside a steep edge they take in its tail.", "The rest of the states lies in shells that aren't named, such as most elements' outer s, or in no orbital, as between the atoms. Most metals' empty p shells aren't projected on, so their neighbours' counts and shares take in part of that weight.", "The empty d shell of Sr is projected on for the shares, and not for the counts.", "The d shell of Sr is wide enough to take in part of the neighbours' states, so its weight at the Fermi level can be too high."], "values": {"filled_shells": {"Ru 4d": {"electrons_per_atom": 7.2, "centre_eV": -2.87, "lower_mark_eV": -5.9, "upper_mark_eV": -0.9}, "Ga 4s": {"electrons_per_atom": 1.2, "centre_eV": -6.96, "lower_mark_eV": -8.5, "upper_mark_eV": -3.2}, "Ga 4p": {"electrons_per_atom": 2.2, "centre_eV": -2.9, "lower_mark_eV": -6.5, "upper_mark_eV": -0.7}, "C 2p": {"electrons_per_atom": 3.1, "centre_eV": -4.74, "lower_mark_eV": -6.6, "upper_mark_eV": -2.4}}, "states_at_the_fermi_level_per_eV_per_atom": 0.23, "mean_states_per_eV_per_atom_in_ranges_from_the_fermi_level": {"−1.5 to 0 eV": 0.54, "−0.3 to 0 eV": 0.3, "0 to 0.3 eV": 0.18, "0 to 1.5 eV": 0.48}, "shares_at_the_fermi_level_percent": {"Ru 4d": 46, "Ga 4p": 26, "Sr 4d": 12, "C 2p": 6, "Ga 4s": 5, "the rest": 5}, "states_at_the_fermi_level_per_eV_per_atom_of_its_element": {"Sr 4d": 0.17, "Ru 4d": 0.32, "Ga 4s": 0.036, "Ga 4p": 0.18, "C 2p": 0.078}}, "structure": {"cell": {"a": 4.1, "c": 5.77}, "sites": [["Sr", "1a", 0, 0, 0], ["Ru", "2e", 0, 0.5, 0.5], ["Ga", "2h", 0.5, 0.5, 0.2282], ["C", "1b", 0, 0, 0.5]], "relaxed_in": "r²SCAN", "starting_structure": "a calculated one, made by putting other elements into a structure from the Materials Project or the Crystallography Open Database and relaxing it with the learned potential PET-OMat"}, "ground_state": {"method": "r²SCAN", "program": "our DFT code", "energy_above_hull_meV_per_atom": 0, "magnetic_order": "none"}, "notes_on_the_results": {"notes": ["Within 1.5 eV of the Fermi level the density of states, per eV and atom and averaged over about 0.1 eV, is highest (1.08) at +1.25 eV. Within 1.5 eV of the Fermi level it is lowest (0.14) at +0.35 eV."]}, "run_times": {"this_property": ["Our DFT code, r²SCAN single point with density of states, 2 runs (6 atoms, 486 k-points, 3,072-point k-mesh for the density of states): 26 to 27 s each on 4 vCPUs (AMD EPYC).", "Of these, the runs added for the analysis of the shells (methods run: r²SCAN) used 1.8 vCPU-minutes.", "Of these, the runs added for the analysis of the Fermi level (methods run: r²SCAN) used 1.7 vCPU-minutes.", "A calculation may also rest on runs that weren't added for it."]}}